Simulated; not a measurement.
{"formula": "HfCo4P2", "space_group": "P4_2/mnm", "property": "Bader charges", "method": {"name": "r²SCAN, with Bader's analysis of the density", "program": "our DFT code", "known_error": "In our tests on over 100 crystals, our DFT code's and VASP's mean charges of an element differed by 0.01 e in the median, and by about 0.3 e at most, in perchlorates, where our DFT code's match a calculation with all the electrons."}, "notes": ["A Bader charge is not an oxidation state: in a salt it's usually smaller, and in an alloy it also counts how the atoms share the space.", "Our own script averages the atoms' charges, and gives any maximum of the density on a bond between two like atoms of a non-metal or metalloid to those atoms.", "Electrons between the atoms, as in an electride, count as an atom's unless the density has a maximum there.", "The values leave out spin–orbit coupling.", "The remaining notes are on the crystal's structure and ground state.", "r²SCAN puts the magnetic metals Cr, Fe and Co too low in energy beside many of their compounds, so one that has been made can seem unstable, most of all where that element is among its competing phases.", "r²SCAN can give a metal moments that are too large, or that the real one lacks, and can choose the wrong order."], "structure": {"cell": {"a": 6.857, "c": 3.522}, "sites": [["Hf", "2a", 0, 0, 0], ["Co", "8i", 0.1636, 0.5793, 0], ["P", "4f", 0.2784, 0.2784, 0]], "relaxed_in": "r²SCAN", "starting_structure": "a calculated one, made by putting other elements into a structure from the Materials Project or the Crystallography Open Database and relaxing it with the learned potential PET-OMat"}, "values": {"mean_charges_e": {"Hf": 1.82, "Co": 0.02, "P": -0.95}, "mean_basin_volumes_Å3": {"Hf": 12.5, "Co": 10.4, "P": 14.3}}, "ground_state": {"method": "r²SCAN", "program": "our DFT code", "energy_above_hull_meV_per_atom": 66, "magnetic_order": "antiferromagnetic"}, "run_times": {"this_property": ["Our DFT code, r²SCAN single point with Bader charges (14 atoms, 500 k-points, spin-polarised): 42 s on 16 vCPUs (Intel Xeon)."]}}